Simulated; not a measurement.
{"formula": "ThAs", "space_group": "Pm-3m", "property": "Bader charges", "method": {"name": "r²SCAN, with Bader's analysis of the density", "program": "our DFT code", "known_error": "In our tests on over 100 crystals, our DFT code's and VASP's mean charges of an element differed by 0.01 e in the median, and by about 0.3 e at most, in perchlorates, where our DFT code's match a calculation with all the electrons."}, "notes": ["A Bader charge is not an oxidation state: in a salt it's usually smaller, and in an alloy it also counts how the atoms share the space.", "Our own script averages the atoms' charges, and gives any maximum of the density on a bond between two like atoms of a non-metal or metalloid to those atoms.", "Electrons between the atoms, as in an electride, count as an atom's unless the density has a maximum there.", "The values leave out spin–orbit coupling.", "The remaining notes are on the crystal's structure and ground state.", "A real form can lie above another if it is made at high pressure or temperature. DFT can also misrank two forms, as r²SCAN puts rutile above anatase, and hcp Co above bcc."], "caution": "The crystal's structure or ground state is in some doubt; see the notes after the results.", "structure": {"cell": {"a": 3.658}, "sites": [["Th", "1a", 0, 0, 0], ["As", "1b", 0.5, 0.5, 0.5]], "relaxed_in": "r²SCAN", "starting_structure": "a calculated one from the Materials Project"}, "values": {"mean_charges_e": {"Th": 1.54, "As": -1.54}, "mean_basin_volumes_Å3": {"Th": 23.4, "As": 25.6}}, "ground_state": {"method": "r²SCAN", "program": "our DFT code", "energy_above_hull_meV_per_atom": 354, "magnetic_order": "ferromagnetic"}, "notes_on_the_results": {"notes": ["The remaining notes are on the crystal's structure and ground state.", "The crystal lies 354 meV per atom above another structure of this formula, a measured one (COD 9008741) in space group Fm-3m.", "DFT often gives a metal weak moments that the real one lacks, so this one's may not be real."]}, "run_times": {"this_property": ["Our DFT code, r²SCAN single point with Bader charges (2 atoms, 4,394 k-points, spin-polarised): 21 s on 4 vCPUs (AMD EPYC)."]}}